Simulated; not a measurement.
{"formula": "Cs2OsBr2Cl4", "space_group": "I4/mmm", "property": "magnetic ordering temperature, exchange couplings and magnons", "method": {"name": "r²SCAN+rVV10 fit to collinear orders' energies, with a classical Monte Carlo", "program": "The DFT code and UppASD 6.0.2", "known_error": "On insulators in our tests, it came within a quarter of the measured ordering temperature for 8 of 17, and was mostly too high."}, "notes": ["The couplings are from the energies of collinear orders, with the relaxed crystal held. 10 runs were made, in cells of up to 36 atoms. The k-meshes have 16 to 36 points.", "The Curie–Weiss temperature is much rougher than an ordering temperature, and can have the wrong sign where couplings compete.", "With the same couplings, quantum spins S would have mean-field and Curie–Weiss temperatures (S + 1)/S times as large as these classical ones.", "The values leave out spin–orbit coupling.", "The remaining notes are on the crystal's structure and ground state.", "Without a U, the gap in r²SCAN+rVV10 of a compound with moments on an open d shell can be several times too narrow.", "The magnetic orders were compared without spin–orbit coupling, which is strong on Os, and can change which is lowest.", "r²SCAN+rVV10 can choose the wrong magnetic order, or give one to a crystal that really has none."], "caution": "Some of these results are doubtful; see the notes after them.", "structure": {"cell": {"a": 7.35, "c": 10.105}, "sites": [["Cs", "4d", 0, 0.5, 0.25], ["Os", "2a", 0, 0, 0], ["Br", "4e", 0, 0, 0.2482], ["Cl", "8h", 0.2252, 0.2252, 0]], "relaxed_in": "r²SCAN+rVV10", "starting_structure": "a calculated one, made by putting other elements into a structure from the Materials Project or the Crystallography Open Database and relaxing it with the learned potential PET-OMat"}, "values": {"neel_temperature_K": null}, "ground_state": {"method": "r²SCAN+rVV10", "program": "dft", "energy_above_hull_meV_per_atom": 1, "magnetic_order": "antiferromagnetic"}, "notes_on_the_results": {"notes": ["Those differ slightly, which adds to the error of any difference between the runs, and can by itself fail a check.", "The fit is too poor for any of the figures below to be given as a value. Such a misfit comes from couplings of more than two spins, from orbitals that are filled differently in different orders, or from longer couplings than could be fitted.", "They are fitted to E = −Σ J e·e over pairs of unit vectors, so a positive J favours parallel spins. There are 2 couplings, out to 7.3 Å, which take in those of longer bonds. The fit misses the energies by 12 meV per spin, where those energies span 63 meV per spin. The spins are Os 2.0 μB, by the orders' net moments.", "The chief couplings in meV, each with the first atom's number of such neighbours and how their spins lie: Os–Os +5.5 (8 at 7.25 Å, half opposed), −8.9 (4 at 7.35 Å, opposed).", "All of one atom's couplings add up to: Os +35.6 meV. In such a sum each counts as positive where it favours this order. In the model, parallel spins lie 13 meV per spin above this order, with the structure held.", "In the model this order is stable against every small turn, so no spiral, canting or other order lies lower.", "In a classical Monte Carlo (UppASD) it orders at 54 K, against 138 K in mean field. In one direction its order has next to no stiffness, since its layers or chains are hardly coupled or since couplings cancel, and a lone layer or chain of such spins never quite orders. So the Monte Carlo's figure is only an estimate: the temperature at which the order spreads across the finite sample that was simulated, or across one of its layers. Whether and where the real crystal orders would depend on its anisotropy and on quantum fluctuations, which are left out. Couplings that oppose this order cancel 38% of those that favour it. The Monte Carlo's figure is sensitive to errors in that share. The Curie–Weiss temperature is +34 K for these classical spins.", "Magnons, by UppASD's linear spin-wave theory without anisotropy: their band is 58 meV wide, and long waves travel at 22 km/s in the fastest direction. The long waves' speed in the slowest direction couldn't be settled.", "The remaining notes are on the crystal's structure and ground state.", "By the formula's charges, its Os has four 5d electrons, and in an octahedron spin–orbit coupling usually leaves such an ion with no moment (J = 0). So the real crystal may well have no moments on Os, and no order of them. In our tests K₂OsBr₆ and Ba₂YIrO₆ kept their moments even with the coupling, though both are really non-magnetic (Warzanowski et al., doi:10.1103/PhysRevB.108.125120, 2023; and Hammerath et al., arXiv:1707.06027, 2017)."]}, "run_times": {"this_property": ["r²SCAN+rVV10 single point, 8 runs (spin-polarised): from 11 s (18 atoms, 32 k-points) to 40 s (36 atoms, 16 k-points) on 16 vCPUs (Intel Xeon), summing to 3.5 min.", "r²SCAN+rVV10 single point, 2 runs (18 atoms, 36 k-points, spin-polarised): 48 to 66 s each on 4 vCPUs (Intel Xeon).", "UppASD, classical Heisenberg Monte Carlo temperature scan with the model's ground state and spin waves (2 spins and 12 couplings per cell, supercells of some thousands of spins): 34 s on 16 vCPUs (Intel Xeon).", "Together these used 72 vCPU-minutes."]}}